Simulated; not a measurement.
{"formula": "AgGeO3", "space_group": "Pmma", "property": "refractive index and optical absorption", "method": {"name": "r²SCAN+rVV10 by independent particles, moved to HSE06's gap, without excitons, local fields, phonons or spin–orbit coupling", "program": "dft", "known_error": "We have no test on magnets, and in our tests on 54 other crystals with direct gaps over 1.2 eV, it missed the refractive index measured below the gap by 3% on average."}, "notes": ["The onsets share the error of HSE06's gap. We have no test on such magnets, and in our tests on 44 magnetic insulators of 3d metals HSE06 missed the measured gap by 0.7 eV on average.", "The remaining notes are on the crystal's structure and ground state.", "Without a U, the gap in r²SCAN+rVV10 of a compound with moments on an open d shell can be several times too narrow.", "r²SCAN+rVV10 can choose the wrong magnetic order, or give one to a crystal that really has none."], "caution": "Some of these results are doubtful; see the notes after them.", "structure": {"cell": {"a": 10.714, "b": 3.172, "c": 3.759}, "sites": [["Ag", "2a", 0, 0, 0], ["Ge", "2f", 0.25, 0.5, 0.4265], ["O", "2e", 0.25, 0, 0.6547], ["O", "4j", 0.1094, 0.5, 0.19]], "relaxed_in": "r²SCAN+rVV10", "starting_structure": "a calculated one from the Alexandria database"}, "values": {"refractive_index_at_long_wavelengths": 2.35, "electronic_permittivity": 5.53, "refractive_index_at_589_nm": 3.37, "refractive_index_at_589_nm_by_polarisation": {"along a": 2.98, "along b": 4.56, "along c": 2.09}, "birefringence_at_long_wavelengths": 0.796, "birefringence_at_589_nm": 2.472, "abbe_number": null, "onset_of_direct_absorption_at_1_per_μm_eV": 2.27, "onset_above_band_gap_eV": 0.11, "onset_of_direct_absorption_at_10_per_μm_eV": 2.27, "direct_absorption_at_589_nm_per_μm": 0, "efficiency_of_an_ideal_solar_cell_0.5_μm_thick_by_direct_absorption_percent": 14.7}, "ground_state": {"method": "r²SCAN+rVV10", "program": "dft", "energy_above_hull_meV_per_atom": 145, "magnetic_order": "antiferromagnetic"}, "notes_on_the_results": {"notes": ["Every transition is moved up by 1.48 eV, which makes the least direct gap 2.27 eV, as in HSE06. The band gap in HSE06 is 2.16 eV, and without phonons nothing is absorbed between the two.", "The transition across r²SCAN+rVV10's least direct gap is weak: its Kane energy 2|p|²/m is 0.45 eV, as a mean over polarisations (0.84 along a, 0.53 along b and 0.00 along c). Several states lie at each end, and the Kane energy is summed over those at one end. No transition at that point up to 3.0 eV higher has a mean Kane energy of 1 eV. But absorption is strong just above that gap, so the transition across the least direct gap doesn't describe the edge.", "Up to 9 eV, the mean ε₂, smoothed by 0.1 eV, has peaks of 15 at 2.3 eV, 2.9 at 3.8 eV, 4.5 at 5.2 eV and 3.6 at 6.0 eV.", "The mean index doesn't rise from 656 nm to 486, where it is 2.86 and 1.15, so it has no Abbe number.", "Sunlight (AM1.5G) offers 11.3 mA/cm² above the band gap of 2.16 eV, of which a film 500 nm thick on a mirror, with no reflection at its front, absorbs 8.6 by direct transitions. With only the radiative loss of a perfect absorber with that gap, a film's efficiency would be 14.7%. That is as uncertain as the absorption near the edge.", "The shift exceeds the gap that it corrects, so the strength of the absorption near the edge is uncertain. Where that absorption is strong, the index is uncertain too, even at long wavelengths. In a magnet one shift for all transitions is crude, and those within an ion's own shell, which colour many such crystals, are missing. Local fields would lower the index and the absorption most for light polarised perpendicular to its layers. In our tests on four layered semiconductors, that index less the one within the layers was 0.2 to 0.6 too high, so a large birefringence may be half the real one, and a small one many times too small or of the wrong sign.", "The remaining notes are on the crystal's structure and ground state.", "The crystal's relaxation moved far from the starting structure.", "Started from a learned potential's guess instead, DFT relaxes the crystal into another form, with space group Pmma and 12.67 Å³ per atom, which is 10 meV per atom lower.", "Another structure of this formula, one from the Materials Project in space group Pmma too but with its atoms arranged differently, lies 40 meV per atom below the crystal."]}, "run_times": {"this_property": ["HSE06 single point with band energies (20 atoms, 30 k-points, bands at 11 k-points, spin-polarised): 46 s on 16 vCPUs (AMD EPYC).", "r²SCAN+rVV10 single point with independent-particle optics (20 atoms, 150 k-points, 75-point k-mesh for the optics, 159 bands, k·p interpolation between the k-points, spin-polarised): 39 s on 16 vCPUs (AMD EPYC).", "r²SCAN+rVV10 single point with independent-particle optics (20 atoms, 150 k-points, 1 k-point for the optics, 26 empty bands, spin-polarised): 23 s on 16 vCPUs (AMD EPYC).", "Together these used 29 vCPU-minutes."]}}